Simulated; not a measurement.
{"series": "Core levels after adsorption of compounds of Ti on amorphous Al₂O₃ with 7.2 OH per nm²", "what_changes": "the ligands", "about": "These values are gathered from the members' own records, and the series may have further members that aren't given here. A pair of members is compared in the methods that have both. The methods disagree on it if two put it in opposite orders, each by more than any stated margin, and it's otherwise too close to tell if one is within that margin. Signs are counted likewise. A percentage is null where the mean size is within the margin. Agreement between methods doesn't show that they're right.", "quantities": [{"quantity": "Ti 2p3/2 binding energy from the clean face's vacuum level, in eV", "methods_and_checks": ["Plane-wave PAW DFT in VASP 6.6.1, as the difference of total energies with and without a core hole, corrected on a surface for the hole's periodic images. Each functional takes the same structure, which r²SCAN+rVV10 in our DFT code relaxed, mostly from a learned potential's proposal. Each element's binding energies are tied to one measured line, so the functionals' agreement on their size shows little, and it's their changes between members that test them. The runs have a frozen core, and on our test molecules r²SCAN's 2p shifts of Al, Si, P and S were on average 6 to 7% larger than all-electron PySCF's, by up to 0.6 eV, and some metals' were off by as large a share or more. A small shift whose initial- and final-state parts nearly cancel can be off by a larger one. A member with unlike atoms of an element gives the sort that its note names. Unless the quantity names an element, that atom can be of another element from one member to the next, as the one that binds comes first. Outside metals each face has its own zero, its vacuum level, so a change of binding energy between faces includes that of their potentials, and spectra wouldn't show it as it stands. Members can differ in their site and coverage, and their own records have the known errors."], "members": [{"member": "TiF4", "note": "2p3/2 of Ti in TiF4, bonded to 4 F, and to 3 O of the surface; its own record has a doubt; its sort is unchecked against measurements. Its energy was slow to settle, probably as electrons drifted into a level that the hole pulls down, so every functional's value may include some or all of that transfer. Its values, but for PBEsol's, are from a second start, which stops sooner, with less transfer of electrons, and where a transfer is real the first may be the better.", "r²SCAN": 464.1, "HSE06": 464.44, "PBEsol": 463.6}, {"member": "TiCl4", "note": "2p3/2 of Ti in TiCl4, bonded to 4 Cl, and to 2 O of the surface; its own record has a doubt; its sort is unchecked against measurements. Its energy was slow to settle, probably as electrons drifted into a level that the hole pulls down, so every functional's value may include some or all of that transfer. Its values, but for PBEsol's, are from a second start, which stops sooner, with less transfer of electrons, and where a transfer is real the first may be the better.", "HSE06": 463.41, "PBEsol": 462.72}, {"member": "TiBr4", "note": "2p3/2 of Ti in TiBr4, bonded to 4 Br, and to 2 O of the surface; its own record has a doubt; its sort is unchecked against measurements. Its energy was slow to settle, probably as electrons drifted into a level that the hole pulls down, so every functional's value may include some or all of that transfer.", "r²SCAN": 462.63, "HSE06": 462.73, "PBEsol": 462.19}, {"member": "TiI4", "note": "", "r²SCAN": 462.05, "HSE06": 462.07, "PBEsol": 461.67}, {"member": "Ti(OMe)4", "note": "2p3/2 of Ti in Ti(OMe)4, bonded to 4 O, and to O of the surface; its own record has a doubt; its sort is unchecked against measurements. Its energy was slow to settle, probably as electrons drifted into a level that the hole pulls down, so every functional's value may include some or all of that transfer. Its values, but for PBEsol's, are from a second start, which stops sooner, with less transfer of electrons, and where a transfer is real the first may be the better.", "PBEsol": 462.6}, {"member": "Ti(OiPr)4", "note": "2p3/2 of Ti in Ti(OiPr)4, bonded to 4 O, and to O of the surface; its own record has a doubt; its sort is unchecked against measurements. Its energy was slow to settle, probably as electrons drifted into a level that the hole pulls down, so every functional's value may include some or all of that transfer.", "HSE06": 463.42, "PBEsol": 462.72}]}, {"quantity": "shift of the named atom's line from the free molecule's, in eV", "methods_and_checks": ["Plane-wave PAW DFT in VASP 6.6.1, as the difference of total energies with and without a core hole, corrected on a surface for the hole's periodic images. Each functional takes the same structure, which r²SCAN+rVV10 in our DFT code relaxed, mostly from a learned potential's proposal. Each element's binding energies are tied to one measured line, so the functionals' agreement on their size shows little, and it's their changes between members that test them. The runs have a frozen core, and on our test molecules r²SCAN's 2p shifts of Al, Si, P and S were on average 6 to 7% larger than all-electron PySCF's, by up to 0.6 eV, and some metals' were off by as large a share or more. A small shift whose initial- and final-state parts nearly cancel can be off by a larger one. A member with unlike atoms of an element gives the sort that its note names. Unless the quantity names an element, that atom can be of another element from one member to the next, as the one that binds comes first. Outside metals each face has its own zero, its vacuum level, so a change of binding energy between faces includes that of their potentials, and spectra wouldn't show it as it stands. Members can differ in their site and coverage, and their own records have the known errors."], "members": [{"member": "TiF4", "note": "2p3/2 of Ti in TiF4, bonded to 4 F, and to 3 O of the surface; counted from free TiF4's Ti bonded to 4 F; its own record has a doubt; its sort is unchecked against measurements. Its energy was slow to settle, probably as electrons drifted into a level that the hole pulls down, so every functional's value may include some or all of that transfer. Its values, but for PBEsol's, are from a second start, which stops sooner, with less transfer of electrons, and where a transfer is real the first may be the better.", "r²SCAN": -3.27, "HSE06": -3.2, "PBEsol": -3.34}, {"member": "TiCl4", "note": "2p3/2 of Ti in TiCl4, bonded to 4 Cl, and to 2 O of the surface; counted from free TiCl4's Ti bonded to 4 Cl; its own record has a doubt; its sort is unchecked against measurements. Its energy was slow to settle, probably as electrons drifted into a level that the hole pulls down, so every functional's value may include some or all of that transfer. Its values, but for PBEsol's, are from a second start, which stops sooner, with less transfer of electrons, and where a transfer is real the first may be the better.", "HSE06": -1.55, "PBEsol": -1.83}, {"member": "TiBr4", "note": "2p3/2 of Ti in TiBr4, bonded to 4 Br, and to 2 O of the surface; counted from free TiBr4's Ti bonded to 4 Br; its own record has a doubt; its sort is unchecked against measurements. Its energy was slow to settle, probably as electrons drifted into a level that the hole pulls down, so every functional's value may include some or all of that transfer.", "r²SCAN": -1.51, "HSE06": -1.36, "PBEsol": -1.57}, {"member": "TiI4", "note": "", "r²SCAN": -1.1, "HSE06": -1.01, "PBEsol": -1.15}, {"member": "Ti(OMe)4", "note": "2p3/2 of Ti in Ti(OMe)4, bonded to 4 O, and to O of the surface; counted from free Ti(OMe)4's Ti bonded to 4 O; its own record has a doubt; its sort is unchecked against measurements. Its energy was slow to settle, probably as electrons drifted into a level that the hole pulls down, so every functional's value may include some or all of that transfer. Its values, but for PBEsol's, are from a second start, which stops sooner, with less transfer of electrons, and where a transfer is real the first may be the better.", "HSE06": 0.42, "PBEsol": 0.29}, {"member": "Ti(OiPr)4", "note": "2p3/2 of Ti in Ti(OiPr)4, bonded to 4 O, and to O of the surface; counted from free Ti(OiPr)4's Ti bonded to 4 O; its own record has a doubt; its sort is unchecked against measurements. Its energy was slow to settle, probably as electrons drifted into a level that the hole pulls down, so every functional's value may include some or all of that transfer.", "HSE06": 0.95, "PBEsol": 0.74}]}, {"quantity": "shift from the substrate's own line, of a surface atom that the species has changed, in eV", "methods_and_checks": ["Plane-wave PAW DFT in VASP 6.6.1, as the difference of total energies with and without a core hole, corrected on a surface for the hole's periodic images. Each functional takes the same structure, which r²SCAN+rVV10 in our DFT code relaxed, mostly from a learned potential's proposal. Each element's binding energies are tied to one measured line, so the functionals' agreement on their size shows little, and it's their changes between members that test them. The runs have a frozen core, and on our test molecules r²SCAN's 2p shifts of Al, Si, P and S were on average 6 to 7% larger than all-electron PySCF's, by up to 0.6 eV, and some metals' were off by as large a share or more. A small shift whose initial- and final-state parts nearly cancel can be off by a larger one. A member with unlike atoms of an element gives the sort that its note names. Unless the quantity names an element, that atom can be of another element from one member to the next, as the one that binds comes first. Outside metals each face has its own zero, its vacuum level, so a change of binding energy between faces includes that of their potentials, and spectra wouldn't show it as it stands. Members can differ in their site and coverage, and their own records have the known errors."], "members": [{"member": "TiF4", "note": "1s of surface O bonded to 3 Al, and to Ti of the species; its own record has a doubt; its sort is unchecked against measurements", "r²SCAN": -0.09, "HSE06": -0.03, "PBEsol": -0.05}, {"member": "TiCl4", "note": "1s of surface O bonded to H and Al, and to Ti of the species; its sort is unchecked against measurements", "r²SCAN": 1.3, "HSE06": 1.35, "PBEsol": 1.2}, {"member": "TiBr4", "note": "1s of surface O bonded to H and Al, and to Ti of the species; its own record has a doubt; its sort is unchecked against measurements", "r²SCAN": 0.8, "HSE06": 0.86, "PBEsol": 0.77}, {"member": "TiI4", "note": "1s of surface O bonded to H and Al, and to Ti of the species; its own record has a doubt; its sort is unchecked against measurements", "r²SCAN": 0.62, "HSE06": 0.68, "PBEsol": 0.6}, {"member": "Ti(OMe)4", "note": "1s of surface O bonded to 3 Al, and to Ti of the species; its sort is unchecked against measurements", "r²SCAN": 0.74, "HSE06": 0.8, "PBEsol": 0.71}, {"member": "Ti(OiPr)4", "note": "2p3/2 of surface Al bonded to 3 O, and to O of the species; its sort is unchecked against measurements", "r²SCAN": 0.36, "HSE06": 0.41, "PBEsol": 0.37}], "agreement": {"margin": 0.1, "all methods": {"on_each_member's_sign": {"agree": 5, "disagree": 0, "too_close_to_tell": 1}, "on_each_pair's_order": {"agree": 14, "disagree": 0, "too_close_to_tell": 1}}, "HSE06 against r²SCAN": {"on_each_member's_sign": {"agree": 5, "disagree": 0, "too_close_to_tell": 1}, "on_each_pair's_order": {"agree": 14, "disagree": 0, "too_close_to_tell": 1}, "mean_difference": 0.0567, "mean_absolute_difference_as_percent_of_the_mean_size": 8.7, "mean_absolute_difference_in_changes_between_members_as_percent_of_their_mean_size": 1.0}, "PBEsol against r²SCAN": {"on_each_member's_sign": {"agree": 5, "disagree": 0, "too_close_to_tell": 1}, "on_each_pair's_order": {"agree": 14, "disagree": 0, "too_close_to_tell": 1}, "mean_difference": -0.0217, "mean_absolute_difference_as_percent_of_the_mean_size": 5.9, "mean_absolute_difference_in_changes_between_members_as_percent_of_their_mean_size": 9.9}}}, {"quantity": "O 1s binding energy from the clean face's vacuum level, in eV", "methods_and_checks": ["Plane-wave PAW DFT in VASP 6.6.1, as the difference of total energies with and without a core hole, corrected on a surface for the hole's periodic images. Each functional takes the same structure, which r²SCAN+rVV10 in our DFT code relaxed, mostly from a learned potential's proposal. Each element's binding energies are tied to one measured line, so the functionals' agreement on their size shows little, and it's their changes between members that test them. The runs have a frozen core, and on our test molecules r²SCAN's 2p shifts of Al, Si, P and S were on average 6 to 7% larger than all-electron PySCF's, by up to 0.6 eV, and some metals' were off by as large a share or more. A small shift whose initial- and final-state parts nearly cancel can be off by a larger one. A member with unlike atoms of an element gives the sort that its note names. Unless the quantity names an element, that atom can be of another element from one member to the next, as the one that binds comes first. Outside metals each face has its own zero, its vacuum level, so a change of binding energy between faces includes that of their potentials, and spectra wouldn't show it as it stands. Members can differ in their site and coverage, and their own records have the known errors."], "members": [{"member": "Ti(OMe)4", "note": "1s of O in Ti(OMe)4, bonded to C and Ti, and to Al of the surface; its sort is unchecked against measurements", "r²SCAN": 537.6, "HSE06": 537.64, "PBEsol": 537.63}, {"member": "Ti(OiPr)4", "note": "1s of O in Ti(OiPr)4, bonded to C and Ti, and to Al of the surface; the mean of 1 at 536.79 and 1 at 537.41 in r²SCAN; its sort is unchecked against measurements", "r²SCAN": 537.1, "HSE06": 537.15, "PBEsol": 537.15}], "agreement": {"margin": 0.1, "all methods": {"on_each_member's_sign": {"agree": 2, "disagree": 0}, "on_each_pair's_order": {"agree": 1, "disagree": 0}}, "HSE06 against r²SCAN": {"on_each_member's_sign": {"agree": 2, "disagree": 0}, "on_each_pair's_order": {"agree": 1, "disagree": 0}, "mean_difference": 0.045, "mean_absolute_difference_as_percent_of_the_mean_size": 0.0, "mean_absolute_difference_in_changes_between_members_as_percent_of_their_mean_size": 2.0}, "PBEsol against r²SCAN": {"on_each_member's_sign": {"agree": 2, "disagree": 0}, "on_each_pair's_order": {"agree": 1, "disagree": 0}, "mean_difference": 0.04, "mean_absolute_difference_as_percent_of_the_mean_size": 0.0, "mean_absolute_difference_in_changes_between_members_as_percent_of_their_mean_size": 4.0}}}, {"quantity": "C 1s binding energy from the clean face's vacuum level, in eV", "methods_and_checks": ["Plane-wave PAW DFT in VASP 6.6.1, as the difference of total energies with and without a core hole, corrected on a surface for the hole's periodic images. Each functional takes the same structure, which r²SCAN+rVV10 in our DFT code relaxed, mostly from a learned potential's proposal. Each element's binding energies are tied to one measured line, so the functionals' agreement on their size shows little, and it's their changes between members that test them. The runs have a frozen core, and on our test molecules r²SCAN's 2p shifts of Al, Si, P and S were on average 6 to 7% larger than all-electron PySCF's, by up to 0.6 eV, and some metals' were off by as large a share or more. A small shift whose initial- and final-state parts nearly cancel can be off by a larger one. A member with unlike atoms of an element gives the sort that its note names. Unless the quantity names an element, that atom can be of another element from one member to the next, as the one that binds comes first. Outside metals each face has its own zero, its vacuum level, so a change of binding energy between faces includes that of their potentials, and spectra wouldn't show it as it stands. Members can differ in their site and coverage, and their own records have the known errors."], "members": [{"member": "Ti(OMe)4", "note": "1s of C in Ti(OMe)4, bonded to 3 H and O; its sort is unchecked against measurements", "r²SCAN": 291.87, "HSE06": 291.9, "PBEsol": 291.77}, {"member": "Ti(OiPr)4", "note": "1s of C in Ti(OiPr)4, bonded to H, O and 2 C; its sort is unchecked against measurements", "r²SCAN": 291.66, "HSE06": 291.75, "PBEsol": 291.63}], "agreement": {"margin": 0.1, "all methods": {"on_each_member's_sign": {"agree": 2, "disagree": 0}, "on_each_pair's_order": {"agree": 1, "disagree": 0}}, "HSE06 against r²SCAN": {"on_each_member's_sign": {"agree": 2, "disagree": 0}, "on_each_pair's_order": {"agree": 1, "disagree": 0}, "mean_difference": 0.06, "mean_absolute_difference_as_percent_of_the_mean_size": 0.0, "mean_absolute_difference_in_changes_between_members_as_percent_of_their_mean_size": 28.6}, "PBEsol against r²SCAN": {"on_each_member's_sign": {"agree": 2, "disagree": 0}, "on_each_pair's_order": {"agree": 1, "disagree": 0}, "mean_difference": -0.065, "mean_absolute_difference_as_percent_of_the_mean_size": 0.0, "mean_absolute_difference_in_changes_between_members_as_percent_of_their_mean_size": 33.3}}}]}